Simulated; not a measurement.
{"formula": "In2P2O7", "space_group": "P2_1/c", "property": "infrared spectrum", "method": {"name": "r²SCAN, from the harmonic vibrations at Γ and the Born charges", "program": "dft", "known_error": "In our tests of r²SCAN on 200 measured infrared and Raman lines of 41 crystals, half of the frequencies were within 1.6% and nine in ten within 7%, soft ones worst, but no intensity was compared with a measurement."}, "notes": ["By symmetry, the optical modes are 33Ag + 33Bg, seen in Raman spectra alone; and 32Au + 31Bu, seen in infrared spectra alone.", "Only a few kinds of bond are examined in naming a mode's motion, so it may also stretch others.", "The lines are at their harmonic, transverse frequencies. Stability away from Γ wasn't calculated. Intensities are areas, averaged over directions and for a mole of the formula as it's written. A relative one has the largest as 100, and is null where symmetry forbids the line. Brackets give the direction of the field that is absorbed. Only the main shares of the kinetic energy are given.", "The remaining notes are on the crystal's structure and ground state.", "The gap in r²SCAN is typically 20 to 30% too narrow, by our tests."], "caution": "Some of these results are doubtful; see the notes after them.", "structure": {"cell": {"a": 7.539, "b": 10.484, "c": 8.503, "beta": 106.08}, "sites": [["In", "4e", 0.1678, 0.1802, 0.0634], ["In", "4e", 0.2385, 0.5996, 0.2594], ["P", "4e", 0.1324, 0.5973, 0.8265], ["P", "4e", 0.4378, 0.6372, 0.6902], ["O", "4e", 0.0113, 0.0055, 0.221], ["O", "4e", 0.0743, 0.729, 0.7517], ["O", "4e", 0.1357, 0.5911, 0.0028], ["O", "4e", 0.3144, 0.6069, 0.5213], ["O", "4e", 0.3387, 0.5704, 0.8158], ["O", "4e", 0.3711, 0.0788, 0.77], ["O", "4e", 0.4553, 0.7211, 0.2322]], "relaxed_in": "r²SCAN", "starting_structure": "a measured one from the Crystallography Open Database"}, "values": {"infrared_active_lines": 63, "strongest_line_cm-1": 1161, "its_intensity_km_per_mol": 1353, "total_intensity_km_per_mol": 7918, "highest_polar_longitudinal_frequency_cm-1": 1254, "lines": [{"frequency_cm-1": 20, "symmetry": "Bg", "relative_intensity": null, "raman_active": true, "kinetic_energy": "O 63%, In 29%", "motion": "turns P₂O₇ groups"}, {"frequency_cm-1": 35, "symmetry": "Ag", "relative_intensity": null, "raman_active": true, "kinetic_energy": "In 99%"}, {"frequency_cm-1": 40, "symmetry": "Bu (⊥ b)", "relative_intensity": 2, "raman_active": false, "kinetic_energy": "In 93%"}, {"frequency_cm-1": 41, "symmetry": "Ag", "relative_intensity": null, "raman_active": true, "kinetic_energy": "In 95%"}, {"frequency_cm-1": 41, "symmetry": "Au (∥ b)", "relative_intensity": 4, "raman_active": false, "kinetic_energy": "In 80%"}, {"frequency_cm-1": 42, "symmetry": "Bg", "relative_intensity": null, "raman_active": true, "kinetic_energy": "In 86%"}, {"frequency_cm-1": 47, "symmetry": "Au (∥ b)", "relative_intensity": 0, "raman_active": false, "kinetic_energy": "In 99%"}, {"frequency_cm-1": 48, "symmetry": "Bu (⊥ b)", "relative_intensity": 3, "raman_active": false, "kinetic_energy": "In 84%"}, {"frequency_cm-1": 49, "symmetry": "Ag", "relative_intensity": null, "raman_active": true, "kinetic_energy": "In 88%"}, {"frequency_cm-1": 53, "symmetry": "Bg", "relative_intensity": null, "raman_active": true, "kinetic_energy": "In 89%"}, {"frequency_cm-1": 57, "symmetry": "Bg", "relative_intensity": null, "raman_active": true, "kinetic_energy": "In 76%, O 21%"}, {"frequency_cm-1": 61, "symmetry": "Bu (⊥ b)", "relative_intensity": 6, "raman_active": false, "kinetic_energy": "In 77%, O 17%"}, {"frequency_cm-1": 64, "symmetry": "Ag", "relative_intensity": null, "raman_active": true, "kinetic_energy": "O 50%, In 37%"}, {"frequency_cm-1": 66, "symmetry": "Au (∥ b)", "relative_intensity": 0, "raman_active": false, "kinetic_energy": "In 88%"}, {"frequency_cm-1": 73, "symmetry": "Bg", "relative_intensity": null, "raman_active": true, "kinetic_energy": "O 58%, In 35%"}, {"frequency_cm-1": 76, "symmetry": "Au (∥ b)", "relative_intensity": 0, "raman_active": false, "kinetic_energy": "O 64%, In 32%", "motion": "turns P₂O₇ groups"}, {"frequency_cm-1": 81, "symmetry": "Ag", "relative_intensity": null, "raman_active": true, "kinetic_energy": "In 45%, O 37%, P 18%"}, {"frequency_cm-1": 81, "symmetry": "Au (∥ b)", "relative_intensity": 0, "raman_active": false, "kinetic_energy": "O 61%, P 24%"}, {"frequency_cm-1": 87, "symmetry": "Ag", "relative_intensity": null, "raman_active": true, "kinetic_energy": "O 57%, In 23%, P 20%"}, {"frequency_cm-1": 91, "symmetry": "Bg", "relative_intensity": null, "raman_active": true, "kinetic_energy": "O 40%, In 40%, P 20%"}, {"frequency_cm-1": 98, "symmetry": "Au (∥ b)", "relative_intensity": 0, "raman_active": false, "kinetic_energy": "O 55%, In 25%, P 20%"}, {"frequency_cm-1": 103, "symmetry": "Bg", "relative_intensity": null, "raman_active": true, "kinetic_energy": "O 66%, In 28%"}, {"frequency_cm-1": 106, "symmetry": "Ag", "relative_intensity": null, "raman_active": true, "kinetic_energy": "O 72%, P 21%", "motion": "shifts P₂O₇ groups"}, {"frequency_cm-1": 118, "symmetry": "Bu (⊥ b)", "relative_intensity": 3, "raman_active": false, "kinetic_energy": "O 69%, In 21%"}, {"frequency_cm-1": 120, "symmetry": "Au (∥ b)", "relative_intensity": 2, "raman_active": false, "kinetic_energy": "O 78%"}, {"frequency_cm-1": 134, "symmetry": "Ag", "relative_intensity": null, "raman_active": true, "kinetic_energy": "O 75%"}, {"frequency_cm-1": 138, "symmetry": "Bu (⊥ b)", "relative_intensity": 3, "raman_active": false, "kinetic_energy": "O 78%"}, {"frequency_cm-1": 141, "symmetry": "Bg", "relative_intensity": null, "raman_active": true, "kinetic_energy": "In 46%, O 35%, P 18%"}, {"frequency_cm-1": 148, "symmetry": "Ag", "relative_intensity": null, "raman_active": true, "kinetic_energy": "O 55%, In 40%"}, {"frequency_cm-1": 152, "symmetry": "Bg", "relative_intensity": null, "raman_active": true, "kinetic_energy": "O 74%"}, {"frequency_cm-1": 153, "symmetry": "Bu (⊥ b)", "relative_intensity": 2, "raman_active": false, "kinetic_energy": "O 79%"}, {"frequency_cm-1": 157, "symmetry": "Au (∥ b)", "relative_intensity": 0, "raman_active": false, "kinetic_energy": "O 83%"}, {"frequency_cm-1": 160, "symmetry": "Bu (⊥ b)", "relative_intensity": 4, "raman_active": false, "kinetic_energy": "O 75%"}, {"frequency_cm-1": 164, "symmetry": "Ag", "relative_intensity": null, "raman_active": true, "kinetic_energy": "O 65%, In 26%"}, {"frequency_cm-1": 164, "symmetry": "Au (∥ b)", "relative_intensity": 0, "raman_active": false, "kinetic_energy": "In 68%, O 28%"}, {"frequency_cm-1": 165, "symmetry": "Bu (⊥ b)", "relative_intensity": 0, "raman_active": false, "kinetic_energy": "O 74%, In 16%"}, {"frequency_cm-1": 168, "symmetry": "Bg", "relative_intensity": null, "raman_active": true, "kinetic_energy": "O 63%, P 21%, In 16%"}, {"frequency_cm-1": 170, "symmetry": "Ag", "relative_intensity": null, "raman_active": true, "kinetic_energy": "O 58%, In 36%"}, {"frequency_cm-1": 174, "symmetry": "Au (∥ b)", "relative_intensity": 11, "raman_active": false, "kinetic_energy": "O 52%, In 37%"}, {"frequency_cm-1": 189, "symmetry": "Bg", "relative_intensity": null, "raman_active": true, "kinetic_energy": "In 47%, O 46%"}, {"frequency_cm-1": 189, "symmetry": "Bu (⊥ b)", "relative_intensity": 2, "raman_active": false, "kinetic_energy": "O 61%, In 26%"}, {"frequency_cm-1": 190, "symmetry": "Au (∥ b)", "relative_intensity": 1, "raman_active": false, "kinetic_energy": "O 82%", "motion": "bends P₂O₇ groups"}, {"frequency_cm-1": 205, "symmetry": "Bu (⊥ b)", "relative_intensity": 1, "raman_active": false, "kinetic_energy": "In 62%, O 33%"}, {"frequency_cm-1": 219, "symmetry": "Ag", "relative_intensity": null, "raman_active": true, "kinetic_energy": "O 54%, In 36%"}, {"frequency_cm-1": 220, "symmetry": "Bg", "relative_intensity": null, "raman_active": true, "kinetic_energy": "O 49%, In 45%"}, {"frequency_cm-1": 229, "symmetry": "Ag", "relative_intensity": null, "raman_active": true, "kinetic_energy": "O 77%, P 16%"}, {"frequency_cm-1": 233, "symmetry": "Au (∥ b)", "relative_intensity": 0, "raman_active": false, "kinetic_energy": "O 80%"}, {"frequency_cm-1": 234, "symmetry": "Bu (⊥ b)", "relative_intensity": 18, "raman_active": false, "kinetic_energy": "O 56%, In 33%"}, {"frequency_cm-1": 245, "symmetry": "Au (∥ b)", "relative_intensity": 1, "raman_active": false, "kinetic_energy": "O 52%, In 28%, P 20%"}, {"frequency_cm-1": 250, "symmetry": "Ag", "relative_intensity": null, "raman_active": true, "kinetic_energy": "O 73%"}, {"frequency_cm-1": 257, "symmetry": "Bu (⊥ b)", "relative_intensity": 6, "raman_active": false, "kinetic_energy": "O 69%, In 17%"}, {"frequency_cm-1": 258, "symmetry": "Bg", "relative_intensity": null, "raman_active": true, "kinetic_energy": "O 65%, P 19%, In 16%"}, {"frequency_cm-1": 269, "symmetry": "Bg", "relative_intensity": null, "raman_active": true, "kinetic_energy": "O 79%", "motion": "bends P₂O₇ groups"}, {"frequency_cm-1": 299, "symmetry": "Au (∥ b)", "relative_intensity": 0, "raman_active": false, "kinetic_energy": "O 91%", "motion": "bends P₂O₇ groups"}, {"frequency_cm-1": 302, "symmetry": "Bu (⊥ b)", "relative_intensity": 0, "raman_active": false, "kinetic_energy": "O 93%", "motion": "bends P₂O₇ groups"}, {"frequency_cm-1": 310, "symmetry": "Bg", "relative_intensity": null, "raman_active": true, "kinetic_energy": "O 93%", "motion": "bends P₂O₇ groups"}, {"frequency_cm-1": 315, "symmetry": "Bu (⊥ b)", "relative_intensity": 0, "raman_active": false, "kinetic_energy": "O 92%", "motion": "bends P₂O₇ groups"}, {"frequency_cm-1": 317, "symmetry": "Ag", "relative_intensity": null, "raman_active": true, "kinetic_energy": "O 91%", "motion": "bends P₂O₇ groups"}, {"frequency_cm-1": 321, "symmetry": "Au (∥ b)", "relative_intensity": 4, "raman_active": false, "kinetic_energy": "O 89%", "motion": "bends P₂O₇ groups"}, {"frequency_cm-1": 332, "symmetry": "Ag", "relative_intensity": null, "raman_active": true, "kinetic_energy": "O 90%", "motion": "bends P₂O₇ groups"}, {"frequency_cm-1": 336, "symmetry": "Au (∥ b)", "relative_intensity": 7, "raman_active": false, "kinetic_energy": "O 82%", "motion": "bends P₂O₇ groups"}, {"frequency_cm-1": 337, "symmetry": "Bg", "relative_intensity": null, "raman_active": true, "kinetic_energy": "O 88%", "motion": "bends P₂O₇ groups"}, {"frequency_cm-1": 342, "symmetry": "Ag", "relative_intensity": null, "raman_active": true, "kinetic_energy": "O 80%", "motion": "bends P₂O₇ groups"}, {"frequency_cm-1": 348, "symmetry": "Bu (⊥ b)", "relative_intensity": 7, "raman_active": false, "kinetic_energy": "O 81%", "motion": "stretches In–O"}, {"frequency_cm-1": 357, "symmetry": "Bg", "relative_intensity": null, "raman_active": true, "kinetic_energy": "O 76%", "motion": "stretches In–O"}, {"frequency_cm-1": 381, "symmetry": "Au (∥ b)", "relative_intensity": 4, "raman_active": false, "kinetic_energy": "O 90%", "motion": "bends P₂O₇ groups"}, {"frequency_cm-1": 386, "symmetry": "Bg", "relative_intensity": null, "raman_active": true, "kinetic_energy": "O 87%", "motion": "bends P₂O₇ groups"}, {"frequency_cm-1": 388, "symmetry": "Bu (⊥ b)", "relative_intensity": 0, "raman_active": false, "kinetic_energy": "O 90%", "motion": "bends P₂O₇ groups"}, {"frequency_cm-1": 392, "symmetry": "Ag", "relative_intensity": null, "raman_active": true, "kinetic_energy": "O 84%", "motion": "bends P₂O₇ groups"}, {"frequency_cm-1": 412, "symmetry": "Bu (⊥ b)", "relative_intensity": 3, "raman_active": false, "kinetic_energy": "O 89%", "motion": "bends P₂O₇ groups"}, {"frequency_cm-1": 414, "symmetry": "Bg", "relative_intensity": null, "raman_active": true, "kinetic_energy": "O 92%", "motion": "bends P₂O₇ groups"}, {"frequency_cm-1": 419, "symmetry": "Au (∥ b)", "relative_intensity": 0, "raman_active": false, "kinetic_energy": "O 87%", "motion": "bends P₂O₇ groups"}, {"frequency_cm-1": 420, "symmetry": "Ag", "relative_intensity": null, "raman_active": true, "kinetic_energy": "O 91%", "motion": "bends P₂O₇ groups"}, {"frequency_cm-1": 456, "symmetry": "Bg", "relative_intensity": null, "raman_active": true, "kinetic_energy": "O 83%, P 16%", "motion": "bends P₂O₇ groups"}, {"frequency_cm-1": 457, "symmetry": "Ag", "relative_intensity": null, "raman_active": true, "kinetic_energy": "O 77%, P 20%", "motion": "bends P₂O₇ groups"}, {"frequency_cm-1": 457, "symmetry": "Bu (⊥ b)", "relative_intensity": 2, "raman_active": false, "kinetic_energy": "O 79%, P 21%", "motion": "bends P₂O₇ groups"}, {"frequency_cm-1": 463, "symmetry": "Au (∥ b)", "relative_intensity": 1, "raman_active": false, "kinetic_energy": "O 79%, P 18%", "motion": "bends P₂O₇ groups"}, {"frequency_cm-1": 477, "symmetry": "Bu (⊥ b)", "relative_intensity": 4, "raman_active": false, "kinetic_energy": "O 65%, P 33%", "motion": "bends P₂O₇ groups"}, {"frequency_cm-1": 480, "symmetry": "Au (∥ b)", "relative_intensity": 0, "raman_active": false, "kinetic_energy": "O 70%, P 29%", "motion": "bends P₂O₇ groups"}, {"frequency_cm-1": 488, "symmetry": "Ag", "relative_intensity": null, "raman_active": true, "kinetic_energy": "O 74%, P 25%", "motion": "bends P₂O₇ groups"}, {"frequency_cm-1": 494, "symmetry": "Bg", "relative_intensity": null, "raman_active": true, "kinetic_energy": "O 71%, P 27%", "motion": "bends P₂O₇ groups"}, {"frequency_cm-1": 520, "symmetry": "Ag", "relative_intensity": null, "raman_active": true, "kinetic_energy": "O 59%, P 39%", "motion": "bends P₂O₇ groups"}, {"frequency_cm-1": 520, "symmetry": "Bg", "relative_intensity": null, "raman_active": true, "kinetic_energy": "O 60%, P 39%", "motion": "bends P₂O₇ groups"}, {"frequency_cm-1": 520, "symmetry": "Bu (⊥ b)", "relative_intensity": 31, "raman_active": false, "kinetic_energy": "O 61%, P 38%", "motion": "bends P₂O₇ groups"}, {"frequency_cm-1": 521, "symmetry": "Au (∥ b)", "relative_intensity": 0, "raman_active": false, "kinetic_energy": "O 59%, P 39%", "motion": "bends P₂O₇ groups"}, {"frequency_cm-1": 554, "symmetry": "Au (∥ b)", "relative_intensity": 5, "raman_active": false, "kinetic_energy": "O 70%, P 30%", "motion": "bends P₂O₇ groups"}, {"frequency_cm-1": 558, "symmetry": "Ag", "relative_intensity": null, "raman_active": true, "kinetic_energy": "O 72%, P 28%", "motion": "bends P₂O₇ groups"}, {"frequency_cm-1": 558, "symmetry": "Bu (⊥ b)", "relative_intensity": 18, "raman_active": false, "kinetic_energy": "O 69%, P 29%", "motion": "bends P₂O₇ groups"}, {"frequency_cm-1": 559, "symmetry": "Bg", "relative_intensity": null, "raman_active": true, "kinetic_energy": "O 70%, P 29%", "motion": "bends P₂O₇ groups"}, {"frequency_cm-1": 561, "symmetry": "Au (∥ b)", "relative_intensity": 1, "raman_active": false, "kinetic_energy": "O 74%, P 25%", "motion": "bends P₂O₇ groups"}, {"frequency_cm-1": 564, "symmetry": "Bu (⊥ b)", "relative_intensity": 6, "raman_active": false, "kinetic_energy": "O 76%, P 23%", "motion": "bends P₂O₇ groups"}, {"frequency_cm-1": 567, "symmetry": "Ag", "relative_intensity": null, "raman_active": true, "kinetic_energy": "O 78%, P 21%", "motion": "bends P₂O₇ groups"}, {"frequency_cm-1": 567, "symmetry": "Bg", "relative_intensity": null, "raman_active": true, "kinetic_energy": "O 79%, P 20%", "motion": "bends P₂O₇ groups"}, {"frequency_cm-1": 624, "symmetry": "Ag", "relative_intensity": null, "raman_active": true, "kinetic_energy": "O 73%, P 25%", "motion": "bends P₂O₇ groups"}, {"frequency_cm-1": 624, "symmetry": "Au (∥ b)", "relative_intensity": 1, "raman_active": false, "kinetic_energy": "O 72%, P 26%", "motion": "bends P₂O₇ groups"}, {"frequency_cm-1": 625, "symmetry": "Bu (⊥ b)", "relative_intensity": 5, "raman_active": false, "kinetic_energy": "O 77%, P 22%", "motion": "bends P₂O₇ groups"}, {"frequency_cm-1": 630, "symmetry": "Bg", "relative_intensity": null, "raman_active": true, "kinetic_energy": "O 75%, P 24%", "motion": "bends P₂O₇ groups"}, {"frequency_cm-1": 742, "symmetry": "Au (∥ b)", "relative_intensity": 6, "raman_active": false, "kinetic_energy": "O 51%, P 49%", "motion": "stretches P–O symmetrically"}, {"frequency_cm-1": 749, "symmetry": "Bu (⊥ b)", "relative_intensity": 3, "raman_active": false, "kinetic_energy": "O 51%, P 49%", "motion": "stretches P–O symmetrically"}, {"frequency_cm-1": 750, "symmetry": "Ag", "relative_intensity": null, "raman_active": true, "kinetic_energy": "O 51%, P 49%", "motion": "stretches P–O symmetrically"}, {"frequency_cm-1": 754, "symmetry": "Bg", "relative_intensity": null, "raman_active": true, "kinetic_energy": "O 52%, P 47%", "motion": "stretches P–O symmetrically"}, {"frequency_cm-1": 902, "symmetry": "Bg", "relative_intensity": null, "raman_active": true, "kinetic_energy": "O 78%, P 22%", "motion": "stretches P–O antisymmetrically"}, {"frequency_cm-1": 903, "symmetry": "Bu (⊥ b)", "relative_intensity": 79, "raman_active": false, "kinetic_energy": "O 79%, P 21%", "motion": "stretches P–O antisymmetrically"}, {"frequency_cm-1": 913, "symmetry": "Au (∥ b)", "relative_intensity": 2, "raman_active": false, "kinetic_energy": "O 79%, P 21%", "motion": "stretches P–O antisymmetrically"}, {"frequency_cm-1": 913, "symmetry": "Ag", "relative_intensity": null, "raman_active": true, "kinetic_energy": "O 78%, P 22%", "motion": "stretches P–O antisymmetrically"}, {"frequency_cm-1": 1001, "symmetry": "Bu (⊥ b)", "relative_intensity": 9, "raman_active": false, "kinetic_energy": "O 93%", "motion": "stretches P–O"}, {"frequency_cm-1": 1006, "symmetry": "Bg", "relative_intensity": null, "raman_active": true, "kinetic_energy": "O 95%", "motion": "stretches P–O"}, {"frequency_cm-1": 1010, "symmetry": "Ag", "relative_intensity": null, "raman_active": true, "kinetic_energy": "O 93%", "motion": "stretches P–O"}, {"frequency_cm-1": 1011, "symmetry": "Au (∥ b)", "relative_intensity": 0, "raman_active": false, "kinetic_energy": "O 93%", "motion": "stretches P–O"}, {"frequency_cm-1": 1028, "symmetry": "Ag", "relative_intensity": null, "raman_active": true, "kinetic_energy": "O 58%, P 42%", "motion": "stretches P–O antisymmetrically"}, {"frequency_cm-1": 1030, "symmetry": "Au (∥ b)", "relative_intensity": 47, "raman_active": false, "kinetic_energy": "O 58%, P 42%", "motion": "stretches P–O antisymmetrically"}, {"frequency_cm-1": 1046, "symmetry": "Au (∥ b)", "relative_intensity": 18, "raman_active": false, "kinetic_energy": "O 79%, P 21%", "motion": "stretches P–O"}, {"frequency_cm-1": 1047, "symmetry": "Bu (⊥ b)", "relative_intensity": 8, "raman_active": false, "kinetic_energy": "O 79%, P 21%", "motion": "stretches P–O"}, {"frequency_cm-1": 1052, "symmetry": "Ag", "relative_intensity": null, "raman_active": true, "kinetic_energy": "O 72%, P 28%", "motion": "stretches P–O"}, {"frequency_cm-1": 1059, "symmetry": "Bg", "relative_intensity": null, "raman_active": true, "kinetic_energy": "O 80%, P 19%", "motion": "stretches P–O symmetrically"}, {"frequency_cm-1": 1060, "symmetry": "Bg", "relative_intensity": null, "raman_active": true, "kinetic_energy": "O 59%, P 41%", "motion": "stretches P–O antisymmetrically"}, {"frequency_cm-1": 1073, "symmetry": "Bu (⊥ b)", "relative_intensity": 14, "raman_active": false, "kinetic_energy": "O 60%, P 40%", "motion": "stretches P–O antisymmetrically"}, {"frequency_cm-1": 1095, "symmetry": "Au (∥ b)", "relative_intensity": 67, "raman_active": false, "kinetic_energy": "O 62%, P 38%", "motion": "stretches P–O antisymmetrically"}, {"frequency_cm-1": 1100, "symmetry": "Bu (⊥ b)", "relative_intensity": 24, "raman_active": false, "kinetic_energy": "O 60%, P 40%", "motion": "stretches P–O antisymmetrically"}, {"frequency_cm-1": 1103, "symmetry": "Ag", "relative_intensity": null, "raman_active": true, "kinetic_energy": "O 66%, P 34%", "motion": "stretches P–O"}, {"frequency_cm-1": 1117, "symmetry": "Bg", "relative_intensity": null, "raman_active": true, "kinetic_energy": "O 60%, P 40%", "motion": "stretches P–O antisymmetrically"}, {"frequency_cm-1": 1120, "symmetry": "Ag", "relative_intensity": null, "raman_active": true, "kinetic_energy": "O 60%, P 40%", "motion": "stretches P–O antisymmetrically"}, {"frequency_cm-1": 1159, "symmetry": "Au (∥ b)", "relative_intensity": 0, "raman_active": false, "kinetic_energy": "O 61%, P 39%", "motion": "stretches P–O antisymmetrically"}, {"frequency_cm-1": 1159, "symmetry": "Bg", "relative_intensity": null, "raman_active": true, "kinetic_energy": "O 60%, P 40%", "motion": "stretches P–O antisymmetrically"}, {"frequency_cm-1": 1161, "symmetry": "Bu (⊥ b)", "relative_intensity": 100, "raman_active": false, "kinetic_energy": "O 62%, P 38%", "motion": "stretches P–O antisymmetrically"}, {"frequency_cm-1": 1190, "symmetry": "Ag", "relative_intensity": null, "raman_active": true, "kinetic_energy": "O 64%, P 36%", "motion": "stretches P–O antisymmetrically"}, {"frequency_cm-1": 1214, "symmetry": "Bu (⊥ b)", "relative_intensity": 37, "raman_active": false, "kinetic_energy": "O 64%, P 36%", "motion": "stretches P–O antisymmetrically"}, {"frequency_cm-1": 1216, "symmetry": "Bg", "relative_intensity": null, "raman_active": true, "kinetic_energy": "O 63%, P 37%", "motion": "stretches P–O antisymmetrically"}, {"frequency_cm-1": 1229, "symmetry": "Au (∥ b)", "relative_intensity": 0, "raman_active": false, "kinetic_energy": "O 64%, P 36%", "motion": "stretches P–O antisymmetrically"}]}, "ground_state": {"method": "r²SCAN", "program": "dft", "energy_above_hull_meV_per_atom": 40, "magnetic_order": "none"}, "notes_on_the_results": {"notes": ["The Born charges, as means over directions and each element's atoms, are 2.77 for In, 3.61 for P and −1.82 for O. A line's dipole needn't follow from the mean Born charges, since their principal values run from 1.70 to 3.97 for In, from 2.89 to 4.17 for P and from −3.15 to −0.92 for O.", "The lowest vibration at Γ, at 20 cm⁻¹, is too near zero to tell whether the crystal would distort."]}, "run_times": {"this_property": ["r²SCAN DFPT Γ-point phonons, permittivity and Born charges with their ground state (44 atoms, 20 k-points, further k-points of its own for the field's response): 2.4 min on 16 vCPUs (AMD EPYC)."]}}